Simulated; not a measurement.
{"formula": "Mn7(PO4)6", "space_group": "P-1", "property": "refractive index and optical absorption", "method": {"name": "r²SCAN+U by independent particles, moved to HSE06's gap, without excitons, local fields, phonons or spin–orbit coupling", "program": "dft", "known_error": "We have no test on magnets, and in our tests on 54 other crystals with direct gaps over 1.2 eV, it missed the refractive index measured below the gap by 3% on average."}, "notes": ["HSE06 can hold up moments and open a false gap in a compound that is really a metal, as many with one d electron or a mixed valence are.", "The onsets share the error of HSE06's gap. In our tests on 44 magnetic insulators of 3d metals, HSE06 missed the measured gap, mostly an edge of absorption, by 0.7 eV on average, and was usually too wide.", "Coordinates of k are in the reciprocal axes of the conventional cell.", "The remaining notes are on the crystal's structure and ground state.", "In our tests on oxides of divalent Mn or Ni, the gap in r²SCAN with a U was mostly too narrow, by up to 1.8 eV.", "r²SCAN+U can choose the wrong magnetic order, or give one to a crystal that really has none."], "caution": "Some of these results are doubtful; see the notes after them.", "values": {"refractive_index_at_long_wavelengths": 1.87, "electronic_permittivity": 3.51, "refractive_index_at_589_nm": 2.12, "refractive_index_at_589_nm_by_polarisation": {"at 39° from b": 1.81, "at 26° from a": 2.1, "at 20° from c": 2.43}, "birefringence_at_long_wavelengths": 0.229, "birefringence_at_589_nm": 0.621, "abbe_number": null, "onset_of_direct_absorption_at_1_per_μm_eV": 2.04, "onset_above_band_gap_eV": 0.24, "onset_of_direct_absorption_at_10_per_μm_eV": 2.92, "direct_absorption_at_589_nm_per_μm": 2.5, "efficiency_of_an_ideal_solar_cell_0.5_μm_thick_by_direct_absorption_percent": 18.6}, "structure": {"cell": {"a": 6.337, "b": 8.335, "c": 9.147, "alpha": 100.45, "beta": 108.38, "gamma": 103.17}, "sites": [["Mn", "1a", 0, 0, 0], ["Mn", "2i", 0.0631, 0.7544, 0.5441], ["Mn", "2i", 0.269, 0.8007, 0.2547], ["Mn", "2i", 0.3659, 0.4457, 0.1069], ["P", "2i", 0.1092, 0.6115, 0.8518], ["P", "2i", 0.2376, 0.1642, 0.7733], ["P", "2i", 0.392, 0.2248, 0.3654], ["O", "2i", 0.0186, 0.2041, 0.6654], ["O", "2i", 0.1019, 0.6113, 0.6836], ["O", "2i", 0.1156, 0.5217, 0.1606], ["O", "2i", 0.1454, 0.7821, 0.9625], ["O", "2i", 0.2279, 0.2009, 0.9434], ["O", "2i", 0.2246, 0.9808, 0.7142], ["O", "2i", 0.2413, 0.2571, 0.4621], ["O", "2i", 0.2731, 0.0511, 0.2376], ["O", "2i", 0.3123, 0.5347, 0.9222], ["O", "2i", 0.3678, 0.7711, 0.5135], ["O", "2i", 0.4414, 0.3689, 0.2866], ["O", "2i", 0.461, 0.2842, 0.7747]], "relaxed_in": "r²SCAN+U (U = 1.7 eV on Mn)", "starting_structure": "a calculated one from the Alexandria database"}, "ground_state": {"method": "r²SCAN+U", "program": "dft", "energy_above_hull_meV_per_atom": 5, "magnetic_order": "ferrimagnetic", "kind_of_order_is_decided_in_this_method": false}, "notes_on_the_results": {"notes": ["Every transition is moved up by 1.27 eV, which makes the least direct gap 2.01 eV, as in HSE06. The band gap in HSE06 is 1.79 eV, and without phonons nothing is absorbed between the two.", "The transition across r²SCAN+U's least direct gap, at a point near k = (0.01, 0.1, 0.07), is weak: its Kane energy 2|p|²/m is 0.02 eV, as a mean over polarisations. No transition at that point up to 3.0 eV higher has a mean Kane energy of 1 eV.", "Some polarisation reaches 1 per μm at 2.01 eV, and at 2.22 eV all of them do, a spread of 0.20 eV. The first polarisation lies at 31° from c and the last at 40° from b, 56° apart.", "Up to 9 eV, the mean ε₂, smoothed by 0.1 eV, has peaks of 1.1 at 3.0 eV, 1.2 at 3.9 eV and 1.9 at 6.7 eV.", "Light of 589 nm lies above the direct gap, so the index there is the real part of a complex one, which we haven't tested and which can change fast with the wavelength. The mean index rises by 0.0165 from 656 to 486 nm, for an Abbe number of 68.3, which doesn't count, since the crystal absorbs at or near those wavelengths.", "Sunlight (AM1.5G) offers 19.8 mA/cm² above the band gap of 1.79 eV, of which a film 500 nm thick on a mirror, with no reflection at its front, absorbs 13.6 by direct transitions. With only the radiative loss of a perfect absorber with that gap, a film's efficiency would be 18.6%. That is as uncertain as the absorption near the edge.", "The shift exceeds the gap that it corrects, so the strength of the absorption near the edge is uncertain. Where that absorption is strong, the index is uncertain too, even at long wavelengths. In a magnet one shift for all transitions is crude, and those within an ion's own shell, which colour many such crystals, are missing.", "The remaining notes are on the crystal's structure and ground state.", "The magnetic order is undecided, since the lowest states are too close to rank with confidence.", "The gap depends on the order: in r²SCAN+U and on the same k-points, another state, with opposed spins and no net moment, has a gap that is 0.31 eV wider."]}, "run_times": {"this_property": ["HSE06 single point with band energies (37 atoms, 18 k-points, bands at 8 k-points, spin-polarised): 1.8 min on 16 vCPUs (AMD EPYC).", "r²SCAN+U single point with independent-particle optics (37 atoms, 96 k-points, 283 bands, k·p interpolation between the k-points, spin-polarised): 4.1 min on 16 vCPUs (AMD EPYC).", "r²SCAN+U single point with independent-particle optics (37 atoms, 96 k-points, 1 k-point for the optics, 81 empty bands, spin-polarised): 3.4 min on 16 vCPUs (AMD EPYC).", "Together these used 2.5 vCPU-hours."]}}